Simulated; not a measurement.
{"property": "core-level binding energies and their shifts (XPS)", "surface": "Mo(110), with half a layer of O in threefold hollows (2×1)", "species": "What this step leaves on the surface.", "step": "Dissociative adsorption, on Mo(110), with half a layer of O in threefold hollows (2×1): InMe₃ dissociates at its bond to Me", "equation": "InMe₃ → InMe₂* + Me*", "notation": "A star marks what is bound to the surface. Me is methyl.", "molecules": ["InMe₃, trimethylindium (TMIn)"], "structure_from": "r²SCAN+rVV10 in our DFT code relaxed it, after a search with a learned potential. In that functional the step's energy is -2.15 eV, where a negative one is downhill. That doesn't show that the step occurs, and the product may have lower forms.", "series": ["Core levels after a step on several surfaces: InMe₃ dissociates at its bond to Me, changing the surface", "Core levels after a step on Mo(110), with half a layer of O in threefold hollows (2×1): MMe₃ dissociates at its bond to Me, changing the central atom M"], "slab": "The slab was cut from the bulk crystal, with 4 atomic layers. The lowest 2 are held at the bulk's places. Here its cell has 64 Mo, 8 O, In, 3 C and 9 H in all, on 1.12 nm², which makes 0.89 of the added species per nm². The pattern of O is borrowed from W(110).", "definition": "A binding energy is the energy that takes one electron out of that atom's core shell, with the other electrons relaxed and the nuclei held, as in the main line of an X-ray photoelectron spectrum (XPS). It counts from the Fermi level. For a shift from a gas, the clean face's work function is added. A shift is this line less the other, so that a positive one is a higher binding energy. Its initial-state part is the change in the depth of the shell's Kohn–Sham level without a hole, and its final-state part is the rest, which is negative where the hole is better screened. Satellites, multiplets and vibrations are left out.", "method": "Plane-wave PAW DFT in VASP 6.6.1, in r²SCAN, RPBE and PBEsol, all on that one structure, with a cutoff of 450 eV, real-space projectors, Gaussian smearing of 0.15 eV, a Γ-centred 3×3 mesh, and the Coulomb kernel cut off across the vacuum. The PAW files are Mo_sv, O, In_d, C and H. Each energy is the difference of two self-consistent total energies, with and without the hole (ΔSCF). The hole is spherical and has no spin, and the rest of the core is frozen. The runs have no spin. The electron goes to the Fermi level. Our own classical correction, for a charge and its mirror image with the calculated dipole, takes out the repulsion of the hole's periodic images. Charges are Bader's, from critic2, and count the hole's own. They're only a rough guide to a shift, since a hole makes its atom's basin swell, and the border between two atoms of one element moves easily. So a species' gain of Bader electrons overstates what the hole draws from the slab, most of all where its atom is bonded to the surface. A bond here is a distance within about 0.4 Å of the sum of two covalent radii.", "scale": "The calculation gives only differences, so each functional is made to match one measured line of each element, which no shift depends on: In 3d5/2 at 443.9 eV from the Fermi level in indium (as given by the X-Ray Data Booklet); C 1s at 290.84 eV in CH4 gas (as given by Wang and Chong, 2025); Mo 3d5/2 at 227.9 eV from the Fermi level in molybdenum (as given by the X-Ray Data Booklet); O 1s at 539.9 eV in H2O gas (as given by Ozaki et al., 2016).", "known_errors": "Our lab check was on faces of metals, clean and with atoms or small molecules. r²SCAN missed 19 measured shifts of the substrate's own top atoms by 0.07 eV on average, or 20% of their mean size (RPBE by 0.06 eV and PBEsol by 0.06 eV), and by 0.1 at most, and had the right sign in 15 of the 15 of 0.2 eV or more. It missed 34 binding energies by 0.20 eV on average, or 0.05% (RPBE by 0.26 eV and PBEsol by 0.27 eV), and by 0.7 at most. In a change of those from one species or surface to another it missed by 0.29 eV, or 23% of the changes' mean size. That met our own marks. It had no case like this one, with such a species on this sort of substrate, so these values' errors may be larger. The scale of In is set in a metallic crystal, and carries over to other materials less well. On such scales r²SCAN's binding energies of gases were off from measurements by -0.1 to +0.1 eV for Sn, -1.2 to -0.3 eV for Ti, -1.1 to -0.3 eV for Cr, +0.3 to +0.4 eV for Fe and +0.2 to +0.9 eV for Co (at most 0.3%), and no other element was tested. A distance between such a line and another element's has that error too, and shifts between like compounds should be surer. On the molecules by which we chose the PAW files, r²SCAN's shifts differed on average from those of all-electron PySCF, whose whole core relaxes, by 0.04 eV for In (2%; 3 molecules; 0.08 eV in the final-state part alone), 0.05 eV for C (1%; 10 molecules; 0.03 eV in the final-state part alone), 0.17 eV for Mo (3%; 4 molecules; 0.04 eV in the final-state part alone) and 0.03 eV for O (2%; 8 molecules; 0.05 eV in the final-state part alone). In tests on Al, Cu or Ru, a line moved by 0.02 eV on average and 0.07 at most with the holes twice as far apart, at the same coverage (6 holes, in PBEsol); by 0.01 eV on average and 0.02 at most with a finer k-mesh (6 holes, in PBEsol); by 0.04 eV on average and 0.14 at most with a cutoff of 600 eV and exact projectors (6 holes, in r²SCAN). At the top of a tall species the holes' distance moved one by 0.11 eV. No thicker slab of a metal was tested. No shift of a surface species from a free molecule was checked against measurements, and such a one also has the error of the face's vacuum level. The lines are for this coverage, and include the field of the species in the other cells. In three PBEsol tests outside metals, a quarter of the coverage moved a line by 0.14 to 0.37 eV, or 14 to 27% of the species' change to the vacuum level. A line also depends on its structure: bonds 0.02 Å shorter moved one molecule's Hf 4f by 0.22 eV.", "substrate": {"about": "Its own lines are of a hole in a supercell of 64 atoms of the bulk crystal, at the slab's calculated lattice. The scales' crystals have lattices of their own, so even a pure metal's line can differ a little from the one that sets its scale.", "binding_energy_eV": {"Mo 3d5/2": {"r²SCAN": 227.9, "RPBE": 227.9, "PBEsol": 227.9}}, "clean_face's_work_function_eV": {"r²SCAN": 5.09, "RPBE": 4.9, "PBEsol": 5.16}, "work_function_with_the_species_in_r²SCAN_eV": 4.0}, "lines": [{"line": "In 3d5/2", "atom": "In1", "which_is": "In in C2H6In, bonded to 2 C, and to 2 O of the surface", "atoms_like_it_with_itself": 1, "bond_lengths_ang": {"C": [2.14, 2.14], "surface O": [2.25, 2.25]}, "height_over_the_clean_face's_outermost_heavy_atom_ang": 1.9, "binding_energy_eV": {"r²SCAN": 445.18, "RPBE": 445.14, "PBEsol": 445.08}, "shifts": [{"from": "free InMe3's In bonded to 3 C", "eV": {"r²SCAN": -0.21, "RPBE": -0.36, "PBEsol": -0.27}, "initial-state_part_in_r²SCAN_eV": 1.7, "final-state_part_in_r²SCAN_eV": -1.91}], "in_r²SCAN": {"bader_charge_without_and_with_the_hole_e": [1.38, 1.7], "species'_gain_of_bader_electrons_with_the_hole": 0.49, "correction_for_the_hole's_images_already_included_eV": -0.06}}, {"line": "C 1s", "atom": "C2", "which_is": "C in CH3, bonded to 3 H, and to 3 Mo of the surface", "atoms_like_it_with_itself": 1, "bond_lengths_ang": {"H": [1.1, 1.1, 1.11], "surface Mo": [2.28, 2.45, 2.65]}, "height_over_the_clean_face's_outermost_heavy_atom_ang": 0.7, "binding_energy_eV": {"r²SCAN": 283.8, "RPBE": 283.89, "PBEsol": 283.94}, "shifts": [{"from": "free InMe3's C bonded to 3 H and In", "eV": {"r²SCAN": -0.46, "RPBE": -0.54, "PBEsol": -0.37}, "initial-state_part_in_r²SCAN_eV": 2.12, "final-state_part_in_r²SCAN_eV": -2.58}], "in_r²SCAN": {"bader_charge_without_and_with_the_hole_e": [-0.55, -1.26], "species'_gain_of_bader_electrons_with_the_hole": 0.56, "correction_for_the_hole's_images_already_included_eV": -0.01}}, {"line": "C 1s", "atom": "C3", "which_is": "C in C2H6In, bonded to 3 H and In", "atoms_like_it_with_itself": 2, "bond_lengths_ang": {"H": [1.09, 1.09, 1.09], "In": [2.14]}, "height_over_the_clean_face's_outermost_heavy_atom_ang": 2.4, "binding_energy_eV": {"r²SCAN": 284.1, "RPBE": 284.18, "PBEsol": 284.15}, "shifts": [{"from": "free InMe3's C bonded to 3 H and In", "eV": {"r²SCAN": -0.15, "RPBE": -0.24, "PBEsol": -0.16}, "initial-state_part_in_r²SCAN_eV": 1.62, "final-state_part_in_r²SCAN_eV": -1.77}], "in_r²SCAN": {"bader_charge_without_and_with_the_hole_e": [-0.4, -1.23], "species'_gain_of_bader_electrons_with_the_hole": 0.35, "correction_for_the_hole's_images_already_included_eV": -0.13}}, {"line": "Mo 3d5/2", "atom": "Mo4", "which_is": "surface Mo bonded to 2 O and 10 Mo, and to C of the species", "atoms_like_it_with_itself": 1, "bond_lengths_ang": {"O": [2.05, 2.16], "Mo": "2.61 to 3.18", "species C": [2.45]}, "height_over_the_clean_face's_outermost_heavy_atom_ang": -1.1, "binding_energy_eV": {"r²SCAN": 228.36, "RPBE": 228.31, "PBEsol": 228.31}, "shifts": [{"from": "the substrate's own line", "eV": {"r²SCAN": 0.46, "RPBE": 0.41, "PBEsol": 0.42}, "initial-state_part_in_r²SCAN_eV": 0.57, "final-state_part_in_r²SCAN_eV": -0.11}], "in_r²SCAN": {"bader_charge_without_and_with_the_hole_e": [0.7, 0.24], "correction_for_the_hole's_images_already_included_eV": 0.0}}, {"line": "O 1s", "atom": "O5", "which_is": "surface O bonded to 3 Mo, and to In of the species", "atoms_like_it_with_itself": 2, "bond_lengths_ang": {"Mo": [2.08, 2.11, 2.16], "species In": [2.25]}, "height_over_the_clean_face's_outermost_heavy_atom_ang": 0.1, "binding_energy_eV": {"r²SCAN": 530.54, "RPBE": 530.58, "PBEsol": 530.82}, "in_r²SCAN": {"bader_charge_without_and_with_the_hole_e": [-1.2, -0.81], "range_of_the_like_atoms'_initial-state_shifts_from_this_one_eV": [0.0, 0.1], "correction_for_the_hole's_images_already_included_eV": -0.01}}, {"line": "Mo 3d5/2", "atom": "Mo6", "which_is": "surface Mo bonded to O and 10 Mo, and to C of the species", "atoms_like_it_with_itself": 2, "bond_lengths_ang": {"O": [2.07], "Mo": "2.60 to 3.21", "species C": [2.65]}, "height_over_the_clean_face's_outermost_heavy_atom_ang": -1.1, "binding_energy_eV": {"r²SCAN": 228.1, "RPBE": 228.06, "PBEsol": 228.06}, "shifts": [{"from": "the substrate's own line", "eV": {"r²SCAN": 0.21, "RPBE": 0.16, "PBEsol": 0.17}, "initial-state_part_in_r²SCAN_eV": 0.35, "final-state_part_in_r²SCAN_eV": -0.14}], "in_r²SCAN": {"bader_charge_without_and_with_the_hole_e": [0.45, 0.01], "correction_for_the_hole's_images_already_included_eV": 0.0}}], "agreement_of_the_functionals": {"shifts_whose_sign_they_agree_on": 5, "shifts_whose_sign_they_disagree_on": 0, "their_mean_span": "0.10 eV, or 33% of the shifts' mean size"}, "clean_face's_top_atoms'_binding_energies_in_r²SCAN_eV": ["O bonded to 3 Mo, 0.0 Å deep: 530.12", "Mo bonded to 2 O and 10 Mo, 1.1 Å deep: 228.29", "Mo bonded to O and 10 Mo, 1.2 Å deep: 228.05", "Mo bonded to 14 Mo, 3.4 Å deep: 228.01"], "structure": {"about": "In Å, with z along the outward normal. The atoms with lines are numbered, and the rest of the species and the slab's nearest atoms follow.", "cell_ang": [[10.891, 0.0, 0.0], [-3.63, 10.268, 0.0], [0.0, 0.0, 22.0]], "atoms": ["In1 0.00 0.00 0.00", "C2 1.65 3.81 -1.20", "C3 -1.96 -0.70 0.49", "Mo4 0.18 3.05 -3.00", "O5 -0.31 1.32 -1.80", "Mo6 1.84 5.68 -3.08", "H -2.12 -0.70 1.57", "H -2.08 -1.72 0.11", "H -2.71 -0.06 0.02", "H 1.77 4.87 -0.89", "H 0.67 3.51 -0.79", "H 2.40 3.26 -0.63", "C 1.89 0.62 0.78", "H 1.80 1.58 1.29", "H 2.27 -0.12 1.49", "H 2.60 0.72 -0.04", "O -1.28 3.99 -1.92", "O 3.33 6.55 -1.93", "Mo 1.08 0.48 -3.09", "Mo -1.76 0.62 -3.16", "O 0.57 -1.16 -1.84", "Mo 2.79 3.09 -3.04", "O 4.30 3.98 -1.92", "Mo -0.76 5.61 -3.07", "Mo 1.07 4.35 -5.29", "Mo 0.97 8.25 -3.11", "Mo 2.89 6.92 -5.26", "Mo -0.75 1.77 -5.28", "Mo -2.65 3.15 -3.13", "Mo 4.73 5.59 -3.06", "Mo 0.16 6.92 -5.32", "O 2.38 9.09 -1.94", "Mo 1.97 1.80 -5.31", "Mo 3.82 8.15 -3.06", "Mo -1.64 4.35 -5.27", "Mo 3.79 4.35 -5.25", "O 5.13 1.39 -1.93", "Mo 3.69 0.60 -3.11", "Mo 6.40 8.29 -3.13", "Mo -4.34 0.45 -3.07"]}, "run_times": ["the ground state of a slab in VASP, in PBEsol and then RPBE and then r²SCAN (85 atoms): 3,485 s on 16 vCPUs (AMD EPYC).", "a core hole of a slab in VASP, in PBEsol and then RPBE and then r²SCAN, 6 runs (85 atoms): 2,089 to 4,308 s each on 16 vCPUs (AMD EPYC, Intel Xeon)."]}